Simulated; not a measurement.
{"material": "amorphous Ti₁O₁.₇₁N₀.₁₉ on GaN", "family": "amorphous insulators on GaN and silicon carbide", "design": {"channel": "GaN", "host": "Ti", "guest": null, "share": 0.3, "nitrogen": 0.1}, "what": "one cell of amorphous Ti₁O₁.₇₁N₀.₁₉", "formula": "Ti36N6O63", "method": "Quenched from the melt with the learned potential PET-MAD, which also gave the vibrations, and relaxed with its cell in r²SCAN (our DFT code). The gap with vibrations is from one snapshot, so its difference from the gap at rest is noisy. A gap is at Γ. It passes over one filled level for every 20 anions, and up to as many empty ones that are spread over fewer than ten atoms. The number of empty levels that are passed over is 0 in r²SCAN, 0 in HSE06, and in dielectric-dependent PBE0 0 at rest and 1 in the snapshot. So those four gaps may not all end on the same level. With no empty level passed over in each, and the same filled ones, the gaps would be 2.86, 3.90, 4.30 and 4.01 eV. Our DFT code is version 0.2.0, and VASP is version 6.6.1, in our patched build r10. PET-MAD gives forces in two ways, as the gradient of its energy and by a quicker direct prediction, which needn't agree with it. This cell was quenched with the gradient, and the glasses in the method's own check against measurements with the direct forces. The optical permittivity is from r²SCAN in VASP.", "check_against_measurements": {"summary": "Barriers for holes were compared with 18 photoemission values from three groups, mostly of simple oxides on GaN. A change of insulator within one group's values was 0.63 eV off, against 1.03 eV for predicting no change, but among the metal oxides alone it was hardly better than predicting no change. Barriers for electrons failed the same check (1.6 eV off, no better than no change), and oxynitrides, the interface's own dipole and the other properties are unchecked.", "properties": {"barrier for holes": {"bar": "missed, with an error in a change of 0.63 eV, where 0.5 was allowed and predicting no change gives 1.03", "least_change_taken_as_resolved": "0.65 eV"}}, "failed": {"barrier for electrons": "an error in a change of 1.63 eV, against a bar of 0.50 and 1.60 for predicting no change"}}, "known_limit": "Against 12 measured cases on GaN and SiC, ten of this method's conduction edges were within about 0.8 eV, as often high as low. MgO's was about 3 eV too low, and that of an oxide of Al and Ti 1.5 eV too high. So a change in the barrier for electrons between insulators was no better than predicting none.", "caveats": ["By our own rule, a cell is partly crystallised if its cations' strongest Bragg peak is over half a perfect crystal's. Glassy ones have 0.15 to 0.4 of it, and some lie between.", "The hybrid's gaps of these glasses can miss those of real films by about 2 eV either way. Silica's is 9.9 eV against a measured 8.9 (Afanas'ev and Stesmans, 2000), and MgO's barriers on GaN are 2.3 eV for holes and 0.1 for electrons, against a measured 1.2 and 2.8 (Supardan and colleagues, 2019)."], "quench_ps": 13.8, "partly_crystallised": false, "density_g_cm3": 3.226, "optical_permittivity_zz": 4.78, "gap_ev": {"r2scan": 2.856, "hse06": 3.904, "dielectric_dependent_pbe0": 4.303, "dielectric_dependent_pbe0_with_vibrations": 4.11}, "cations": {"Ti": {"anions_around": 5.056, "median_bond_angstrom": 1.893}}, "largest_force_left_ev_angstrom": 0.043, "structure_from_learned_potential": {"lattice_angstrom": [[11.327, 0.0, 0.0], [0.0, 11.327, 0.0], [0.0, 0.0, 11.327]], "sites_fractional": [["Ti", 0.0437, 0.9924, 0.4646], ["O", 0.8452, 0.5385, 0.0924], ["O", 0.9935, 0.0589, 0.8095], ["Ti", 0.5568, 0.5819, 0.5194], ["O", 0.3766, 0.8407, 0.2089], ["O", 0.6397, 0.4452, 0.7427], ["O", 0.6328, 0.2044, 0.1295], ["Ti", 0.3951, 0.1914, 0.8049], ["O", 0.9899, 0.5687, 0.7144], ["O", 0.3193, 0.0547, 0.092], ["O", 0.7453, 0.269, 0.4575], ["O", 0.7166, 0.5163, 0.5136], ["O", 0.6066, 0.8451, 0.3323], ["O", 0.8714, 0.2121, 0.2293], ["Ti", 0.563, 0.06, 0.6223], ["Ti", 0.9881, 0.6971, 0.5861], ["Ti", 0.2875, 0.1639, 0.2239], ["O", 0.4175, 0.3705, 0.7768], ["Ti", 0.3296, 0.1117, 0.4808], ["Ti", 0.5284, 0.3262, 0.1001], ["O", 0.3914, 0.8083, 0.4188], ["Ti", 0.7306, 0.8159, 0.2344], ["Ti", 0.3847, 0.384, 0.6175], ["O", 0.9021, 0.0975, 0.0462], ["O", 0.1637, 0.0895, 0.5286], ["O", 0.526, 0.614, 0.9268], ["O", 0.4013, 0.2688, 0.1846], ["Ti", 0.163, 0.2763, 0.5216], ["N", 0.4797, 0.0399, 0.4837], ["O", 0.6745, 0.9442, 0.6246], ["O", 0.2607, 0.245, 0.3899], ["O", 0.3169, 0.0415, 0.3276], ["Ti", 0.9121, 0.6464, 0.8423], ["Ti", 0.0426, 0.798, 0.2173], ["O", 0.2596, 0.637, 0.9098], ["Ti", 0.09, 0.1929, 0.8206], ["O", 0.151, 0.7005, 0.5733], ["N", 0.0366, 0.7876, 0.8164], ["O", 0.1319, 0.1746, 0.1844], ["Ti", 0.8874, 0.2502, 0.3902], ["Ti", 0.8222, 0.0712, 0.9041], ["O", 0.0171, 0.6391, 0.9757], ["Ti", 0.9782, 0.4158, 0.6279], ["Ti", 0.9546, 0.9052, 0.7471], ["Ti", 0.4689, 0.9315, 0.3435], ["Ti", 0.319, 0.8998, 0.0722], ["O", 0.5265, 0.4033, 0.5329], ["Ti", 0.763, 0.3762, 0.8329], ["N", 0.0137, 0.3201, 0.4795], ["O", 0.4207, 0.4209, 0.9978], ["Ti", 0.5286, 0.0608, 0.0537], ["Ti", 0.8363, 0.5772, 0.4226], ["Ti", 0.747, 0.5098, 0.2051], ["Ti", 0.766, 0.104, 0.1526], ["O", 0.795, 0.2154, 0.8506], ["O", 0.6925, 0.035, 0.0037], ["O", 0.1541, 0.8221, 0.0868], ["O", 0.0791, 0.8986, 0.341], ["O", 0.0025, 0.3801, 0.1539], ["O", 0.0039, 0.8973, 0.5902], ["O", 0.5549, 0.8094, 0.7953], ["O", 0.7629, 0.9839, 0.2449], ["O", 0.641, 0.3822, 0.9538], ["N", 0.4788, 0.905, 0.989], ["O", 0.5236, 0.0235, 0.2031], ["O", 0.6244, 0.7093, 0.5957], ["O", 0.6182, 0.2123, 0.6503], ["O", 0.8588, 0.7509, 0.6908], ["Ti", 0.4241, 0.9012, 0.8365], ["O", 0.7527, 0.6508, 0.2927], ["O", 0.7486, 0.7089, 0.8726], ["O", 0.8628, 0.4861, 0.8729], ["O", 0.66, 0.7717, 0.1002], ["O", 0.9738, 0.5382, 0.5094], ["O", 0.4735, 0.1893, 0.9495], ["O", 0.2268, 0.4359, 0.5587], ["O", 0.5186, 0.6092, 0.3728], ["O", 0.0385, 0.6364, 0.2376], ["O", 0.2446, 0.1596, 0.8409], ["O", 0.3843, 0.6276, 0.149], ["O", 0.2687, 0.6073, 0.3658], ["O", 0.6019, 0.4391, 0.1825], ["O", 0.4024, 0.5779, 0.5954], ["Ti", 0.3171, 0.5461, 0.0345], ["Ti", 0.6771, 0.3443, 0.5807], ["O", 0.0466, 0.2601, 0.952], ["O", 0.8952, 0.7287, 0.4595], ["O", 0.8398, 0.4432, 0.3213], ["N", 0.4534, 0.0413, 0.7521], ["Ti", 0.3923, 0.6906, 0.3024], ["O", 0.8338, 0.3618, 0.665], ["Ti", 0.1493, 0.75, 0.9305], ["Ti", 0.0191, 0.5357, 0.115], ["Ti", 0.6116, 0.7473, 0.9484], ["Ti", 0.0051, 0.2313, 0.1112], ["N", 0.3425, 0.2293, 0.6097], ["O", 0.9306, 0.0975, 0.433], ["O", 0.0851, 0.3022, 0.696], ["O", 0.8974, 0.8206, 0.1801], ["Ti", 0.6957, 0.8041, 0.6983], ["O", 0.2722, 0.8712, 0.8972], ["O", 0.1785, 0.4997, 0.0864], ["Ti", 0.2568, 0.5968, 0.5214], ["Ti", 0.5294, 0.4617, 0.8722], ["O", 0.8052, 0.9355, 0.8133]]}, "structure_after_r2scan": {"lattice_angstrom": [[11.181, -0.033, -0.046], [-0.033, 11.201, -0.042], [-0.046, -0.042, 11.572]], "sites_fractional": [["Ti", 0.0358, 0.9875, 0.4616], ["O", 0.8554, 0.5077, 0.0939], ["O", 0.9956, 0.0654, 0.8154], ["Ti", 0.553, 0.5828, 0.5191], ["O", 0.386, 0.84, 0.2105], ["O", 0.6352, 0.4513, 0.7427], ["O", 0.6331, 0.2078, 0.125], ["Ti", 0.3972, 0.1962, 0.817], ["O", 0.9899, 0.5726, 0.7119], ["O", 0.3366, 0.0528, 0.0951], ["O", 0.7392, 0.2631, 0.4597], ["O", 0.7146, 0.5148, 0.5123], ["O", 0.6171, 0.8419, 0.3363], ["O", 0.8692, 0.2146, 0.2268], ["Ti", 0.5592, 0.0593, 0.6287], ["Ti", 0.9835, 0.6996, 0.5875], ["Ti", 0.2875, 0.1676, 0.2236], ["O", 0.4144, 0.3674, 0.7731], ["Ti", 0.3286, 0.1061, 0.4741], ["Ti", 0.5281, 0.3292, 0.092], ["O", 0.3939, 0.8077, 0.4151], ["Ti", 0.7369, 0.8115, 0.2328], ["Ti", 0.3784, 0.3875, 0.6164], ["O", 0.9018, 0.0969, 0.0478], ["O", 0.1616, 0.0844, 0.5162], ["O", 0.5221, 0.6182, 0.9305], ["O", 0.4002, 0.2721, 0.1781], ["Ti", 0.1636, 0.2763, 0.5084], ["N", 0.4775, 0.0335, 0.4903], ["O", 0.674, 0.9457, 0.6285], ["O", 0.2478, 0.245, 0.3758], ["O", 0.3322, 0.0461, 0.3215], ["Ti", 0.9131, 0.6506, 0.8419], ["Ti", 0.0494, 0.794, 0.2147], ["O", 0.2621, 0.6424, 0.9077], ["Ti", 0.0857, 0.2055, 0.8311], ["O", 0.1483, 0.7083, 0.5694], ["N", 0.0364, 0.7945, 0.8203], ["O", 0.1324, 0.1523, 0.1736], ["Ti", 0.8823, 0.2543, 0.3883], ["Ti", 0.8194, 0.0729, 0.9084], ["O", 0.0163, 0.6398, 0.9755], ["Ti", 0.9777, 0.4161, 0.6305], ["Ti", 0.9551, 0.9131, 0.7486], ["Ti", 0.4795, 0.929, 0.3453], ["Ti", 0.3255, 0.8955, 0.075], ["O", 0.5222, 0.4049, 0.5351], ["Ti", 0.7611, 0.3788, 0.83], ["N", 0.0054, 0.318, 0.4865], ["O", 0.4181, 0.4204, 0.9895], ["Ti", 0.5247, 0.0623, 0.0636], ["Ti", 0.8354, 0.5753, 0.4241], ["Ti", 0.7533, 0.4985, 0.2059], ["Ti", 0.7661, 0.1007, 0.1512], ["O", 0.794, 0.2179, 0.8532], ["O", 0.6908, 0.0343, 0.0035], ["O", 0.1591, 0.8226, 0.0888], ["O", 0.0773, 0.8891, 0.3436], ["O", 0.0288, 0.3749, 0.18], ["O", 0.9976, 0.9011, 0.5924], ["O", 0.553, 0.8091, 0.7977], ["O", 0.7747, 0.9781, 0.2399], ["O", 0.6393, 0.386, 0.9486], ["N", 0.4844, 0.9031, 0.9917], ["O", 0.5403, 0.0228, 0.2085], ["O", 0.622, 0.7077, 0.6005], ["O", 0.6132, 0.2143, 0.6536], ["O", 0.8577, 0.7526, 0.6946], ["Ti", 0.4234, 0.9035, 0.8411], ["O", 0.7622, 0.6432, 0.2858], ["O", 0.7503, 0.7122, 0.8767], ["O", 0.863, 0.4892, 0.8697], ["O", 0.6606, 0.7684, 0.1025], ["O", 0.9736, 0.5403, 0.51], ["O", 0.4743, 0.1923, 0.9548], ["O", 0.2191, 0.4375, 0.5547], ["O", 0.52, 0.6071, 0.3724], ["O", 0.049, 0.631, 0.2314], ["O", 0.2425, 0.1713, 0.8481], ["O", 0.3781, 0.626, 0.1497], ["O", 0.2643, 0.6098, 0.3645], ["O", 0.6009, 0.4441, 0.1751], ["O", 0.3965, 0.5818, 0.5919], ["Ti", 0.32, 0.5485, 0.0275], ["Ti", 0.6761, 0.3433, 0.5797], ["O", 0.0391, 0.2722, 0.9616], ["O", 0.8832, 0.7298, 0.4646], ["O", 0.838, 0.4325, 0.3271], ["N", 0.4473, 0.0446, 0.7553], ["Ti", 0.393, 0.6876, 0.3014], ["O", 0.829, 0.3634, 0.6669], ["Ti", 0.1462, 0.7509, 0.9344], ["Ti", 0.0267, 0.5252, 0.1148], ["Ti", 0.6122, 0.7518, 0.9516], ["Ti", 0.0073, 0.2314, 0.1171], ["N", 0.3337, 0.2343, 0.5905], ["O", 0.9276, 0.0955, 0.4227], ["O", 0.0789, 0.3078, 0.7051], ["O", 0.9028, 0.811, 0.174], ["Ti", 0.6932, 0.8056, 0.7023], ["O", 0.2726, 0.8767, 0.9034], ["O", 0.1803, 0.4906, 0.0658], ["Ti", 0.2504, 0.5999, 0.5165], ["Ti", 0.5282, 0.4665, 0.8679], ["O", 0.8043, 0.9387, 0.8139]]}, "run_times": ["r²SCAN and HSE06 on the channel's crystal in our DFT code (4 atoms): 11 s on 16 vCPUs (Intel Xeon).", "melt and quench of the insulator on the channel with PET-MAD, 10 runs (287 atoms): 618 to 3,534 s each on 16 vCPUs (AMD EPYC, Intel Xeon).", "r²SCAN relaxation of the stack in our DFT code, 10 runs (377 atoms): 411 to 953 s each on 16 vCPUs (AMD EPYC, Intel Xeon).", "melt, quench and vibrations of the glass with PET-MAD, on its energy's gradient, 6 runs (105 atoms): 2,239 to 2,509 s each on 4 vCPUs (AMD EPYC).", "r²SCAN relaxation of the glass in our DFT code, 6 runs (105 atoms): 143 to 423 s each on 16 vCPUs (AMD EPYC).", "levels of the glass in our DFT code, once with HSE06 and twice with dielectric-dependent PBE0, 6 runs (105 atoms): 266 to 446 s each on 16 vCPUs (AMD EPYC, Intel Xeon)."]}